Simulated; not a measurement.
{"formula": "HfRuC", "space_group": "P-62m", "property": "optical response and colour of a metal", "method": {"name": "r²SCAN", "program": "dft", "known_error": "In our tests on 21 metals, its reflectance near 633 nm missed the measured one by 4 percentage points in the median, but by 19 to 28 in copper, TiN and AuAl₂, and in an earlier test by 38 in VN."}, "notes": ["The spectrum is that of independent particles, without local fields or spin–orbit coupling. The free electrons' damping isn't calculated, but taken as 0.1 eV. The transitions between bands are smeared by 0.1 eV, and their lifetimes, which would smooth peaks and dips, are left out.", "A reflectance is a flat surface's at normal incidence, and the colour is that of its mirror reflection in daylight. They and ε are means over polarisations. The film is free-standing and has that mean ε, and the sunlight is AM1.5G. The sphere is far smaller than the wavelength, and a value for a range is a mean over photon energy. The dip is the lowest clear local minimum from 390 to 750 nm, and its place is only rough.", "The lowest plasmon is taken as the first energy at which ε₁ rises through zero with an ε₂ under 2, or under 5 if that zero is sharp. The strongest peak of energy loss can lie far higher. Over 8 eV ε₁ often grazes zero, so the plasmon can be many eV wide, and another zero could have counted. Its energy hasn't been tested against measurement."], "caution": "Some of these results are doubtful; see the notes after them.", "values": {"unscreened_plasma_energy_of_free_electrons_eV": 4.13, "least_unscreened_plasma_energy_over_polarisations_eV": 1.82, "polarisation_of_plasmon_and_onset": "along c", "lowest_plasmon_eV": 16.34, "interband_onset_eV": null, "reflectance_percent": {"450 nm": 50, "550 nm": 50, "633 nm": 47, "650 nm": 46}, "permittivity_at_633_nm": {"ε1": 17, "ε2": 17}, "dip_in_reflectance": {"wavelength_nm": 700, "reflectance_percent": 45}, "interband_ε2": {"0.5 eV": 21, "0.75 eV": 12, "1 eV": 17, "1.25 eV": 12, "1.5 eV": 13, "2 eV": 17, "3 eV": 20, "5 eV": 15}, "colour_CIELAB": {"L*": 76, "a*": -2, "b*": -1, "C*": 2}, "sunlight_absorbed_by_an_opaque_piece_percent": 49, "daylight_through_a_10_nm_film_percent": 20, "width_of_hyperbolic_range_eV": 0.39, "absorption_of_a_small_sphere_in_water_um2_per_um3": {"400 to 700 nm": 8.5, "700 to 1350 nm": 4.9}, "mean_interband_ε2_from_800_to_2500_nm": 14}, "structure": {"cell": {"a": 6.274, "c": 3.268}, "sites": [["Hf", "3f", 0.4132, 0, 0], ["Ru", "3g", 0.7603, 0, 0.5], ["C", "1a", 0, 0, 0], ["C", "2d", "1/3", "2/3", 0.5]], "relaxed_in": "r²SCAN", "starting_structure": "a guess, made by putting other elements into a known structure and scaling its cell"}, "ground_state": {"method": "r²SCAN", "program": "dft", "energy_above_hull_meV_per_atom": 385, "magnetic_order": "none"}, "notes_on_the_results": {"notes": ["The free electrons' plasma energy is 4.13 eV (1.8 across c and 6.7 along c). The plasmon is given for light polarised along c, where the crystal conducts best. That polarisation's ε₁ first rises through zero at 1.47 eV, but with an ε₂ of 10 that is too damped to count as a plasmon. The lowest zero that is sharp, or has little loss, is the plasmon at 16.34 eV.", "Up to 8 eV, the mean ε₂ of the transitions between bands has local peaks of 18 at 1.0 eV and 23 at 2.5 eV. For light polarised along c, the ε₂ of the transitions between bands is already over 1 at 0.3 eV, the lowest energy that is looked at, so no onset is given. A clear window, in which it stays under 1 just above the plasmon, is looked for only where the plasmon lies under 5 eV.", "At 633 nm, depending on the polarisation, it reflects 48% across c and 44% along c, a contrast of 4 points.", "Between 0.5 and 5 eV, a small sphere of it in water absorbs with its most prominent peak at 1.37 eV, where its cross-section for each volume is 6.5 μm² per μm³ and ε is −3.5 + 10i for the polarisation that absorbs most. By 5 eV that cross-section has risen further, to 33. The sphere's plasmon needs ε₁ near −3.5 and a small ε₂.", "From 0.63 eV to 1.02 eV the crystal is hyperbolic: ε₁ is negative for one polarisation and positive for another, and in both larger in size than ε₂. The loss matters least at 0.72 eV, where ε is 23 + 14i across c and −62 + 20i along c. Its lower end is set by the positive ε₁, and just beyond it ε is 15 + 15i across c. Its upper end is set by the positive ε₁, and just beyond it ε is 22 + 23i across c.", "Its free electrons move almost only along one direction. Such a metal often opens a gap by a Peierls distortion, which needs a larger cell or less symmetry than the relaxation allows."]}, "run_times": {"this_property": ["r²SCAN single point with independent-particle optics (9 atoms, 637 k-points, 137 bands, k·p interpolation between the k-points): 99 s on 4 vCPUs (AMD EPYC)."]}}